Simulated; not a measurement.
{"formula": "CsBC4N4", "space_group": "I4_1/a", "property": "electric field gradients and quadrupole couplings", "method": {"name": "r²SCAN", "program": "dft", "known_error": "In our tests on 74 crystals, 83 quadrupole couplings of various elements lay typically 10% from the measured ones, and within 25% four times in five, though small ones can be far off."}, "notes": ["The gradients are for atoms at rest. Vzz is the tensor's principal value of largest size. A coupling is the size of eQVzz/h, for the isotope's tabulated quadrupole moment Q (Stone, IAEA, INDC(NDS)-0833, 2021).", "The remaining notes are on the crystal's structure and ground state.", "The gap in r²SCAN is typically 20 to 30% too narrow, by our tests."], "values": {"sites": {"Cs": {"Vzz_1e21_V_per_m2": -1.91, "asymmetry": 0.0, "isotope": "133Cs", "quadrupole_coupling_size_MHz": 0.158, "highest_NQR_line_MHz": 0.034}, "B": {"Vzz_1e21_V_per_m2": 0.014, "asymmetry": 0.0, "Vzz_axis": "along c", "isotope": "11B", "quadrupole_coupling_size_MHz": 0.014, "highest_NQR_line_MHz": 0.007}, "C": {"Vzz_1e21_V_per_m2": -4.85, "asymmetry": 0.02}, "N": {"Vzz_1e21_V_per_m2": -8.78, "asymmetry": 0.01, "isotope": "14N", "quadrupole_coupling_size_MHz": 4.34, "highest_NQR_line_MHz": 3.27}}}, "structure": {"origin_choice": 2, "cell": {"a": 7.343, "c": 15.198}, "sites": [["Cs", "4a", 0, 0.25, 0.125], ["B", "4b", 0, 0.25, 0.625], ["C", "16f", 0.1082, 0.109, 0.6843], ["N", "16f", 0.1887, 0.0052, 0.726]], "relaxed_in": "r²SCAN", "starting_structure": "a measured one from the Crystallography Open Database"}, "ground_state": {"method": "r²SCAN", "program": "dft", "energy_above_hull_meV_per_atom": 385, "magnetic_order": "none"}, "notes_on_the_results": {"notes": ["By Löwdin's projections, B's p orbital along the axis of Vzz holds 0.80 electrons, and the two across it 0.80 each on average. These counts move charge from anions to cations, so they compare only between sites with like neighbours, and to about 0.03 electron. In our tests an imbalance of under 0.2 electron followed the gradient poorly."]}, "run_times": {"this_property": ["r²SCAN single point with electric field gradients (20 atoms, 5×5×5 k-mesh): 6 s on 16 vCPUs (AMD EPYC).", "r²SCAN single point (20 atoms, 5×5×5 k-mesh): 6 s on 16 vCPUs (AMD EPYC).", "Together these used 3.2 vCPU-minutes."]}}